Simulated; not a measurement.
{"formula": "TiCuB", "space_group": "Cmcm", "property": "Bader charges", "method": {"name": "r²SCAN, with Bader's analysis of the density", "program": "our DFT code", "known_error": "In our tests on over 100 crystals, our DFT code's and VASP's mean charges of an element differed by 0.01 e in the median, and by about 0.3 e at most, in perchlorates, where our DFT code's match a calculation with all the electrons."}, "notes": ["A Bader charge is not an oxidation state: in a salt it's usually smaller, and in an alloy it also counts how the atoms share the space.", "Our own script averages the atoms' charges, and gives any maximum of the density on a bond between two like atoms of a non-metal or metalloid to those atoms.", "Electrons between the atoms, as in an electride, count as an atom's unless the density has a maximum there."], "values": {"mean_charges_e": {"Ti": 1.49, "Cu": -0.43, "B": -1.06}, "mean_basin_volumes_Å3": {"Ti": 9.0, "Cu": 13.7, "B": 9.7}}, "structure": {"cell": {"a": 3.252, "b": 13.243, "c": 3.007}, "sites": [["Ti", "4c", 0, 0.0922, 0.25], ["Cu", "4c", 0, 0.2952, 0.25], ["B", "4c", 0, 0.466, 0.25]], "relaxed_in": "r²SCAN", "starting_structure": "a calculated one from the Alexandria database"}, "ground_state": {"method": "r²SCAN", "program": "our DFT code", "energy_above_hull_meV_per_atom": 0, "magnetic_order": "none"}, "run_times": {"this_property": ["Our DFT code, r²SCAN single point with Bader charges (6 atoms, 1,404 k-points): 22 s on 4 vCPUs (AMD EPYC)."]}}